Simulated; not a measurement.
{"formula": "La4PtIn", "space_group": "F-43m", "property": "Bader charges", "method": {"name": "r²SCAN, with Bader's analysis of the density", "program": "our DFT code", "known_error": "In our tests on over 100 crystals, our DFT code's and VASP's mean charges of an element differed by 0.01 e in the median, and by about 0.3 e at most, in perchlorates, where our DFT code's match a calculation with all the electrons."}, "notes": ["Sites are numbered by element in the order of the structure's list, and are given only where an element's atoms differ by 0.05 e or more.", "A Bader charge is not an oxidation state: in a salt it's usually smaller, and in an alloy it also counts how the atoms share the space.", "Our own script averages the atoms' charges, and gives any maximum of the density on a bond between two like atoms of a non-metal or metalloid to those atoms.", "Electrons between the atoms, as in an electride, count as an atom's unless the density has a maximum there.", "The values leave out spin–orbit coupling."], "caution": "The crystal's structure or ground state is in some doubt; see the notes after the results.", "structure": {"cell": {"a": 14.437}, "sites": [["La", "16e", 0.0995, 0.0995, 0.0995], ["La", "24f", 0.3139, 0, 0], ["La", "24g", 0.5538, 0.25, 0.25], ["Pt", "16e", 0.8921, 0.8921, 0.8921], ["In", "16e", 0.3293, 0.3293, 0.3293]], "relaxed_in": "r²SCAN", "starting_structure": "a calculated one from the Alexandria database"}, "values": {"mean_charges_e": {"La": 0.86, "Pt": -2.15, "In": -1.25}, "charges_of_unlike_sites_e": {"La1": 1.17, "La2": 0.55, "La3": 0.96}, "mean_basin_volumes_Å3": {"La": 29.5, "Pt": 33.7, "In": 35.5}, "electrons_outside_the_atoms_per_formula_unit": 0.04}, "ground_state": {"method": "r²SCAN", "program": "our DFT code", "energy_above_hull_meV_per_atom": 13, "magnetic_order": "ferromagnetic"}, "notes_on_the_results": {"notes": ["The density has maxima away from the nuclei, whose 0.04 electrons per formula unit belong to no atom.", "The remaining notes are on the crystal's structure and ground state.", "DFT often gives a metal weak moments that the real one lacks, so this one's may not be real."]}, "run_times": {"this_property": ["Our DFT code, r²SCAN single point with Bader charges (24 atoms, 128 k-points, spin-polarised): 81 s on 16 vCPUs (AMD EPYC)."]}}